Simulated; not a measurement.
{"formula": "NaCa2C3H", "space_group": "P4/mbm", "property": "effective masses", "method": {"name": "r²SCAN without spin–orbit coupling or phonons, as the bare bands' conductivity masses, averaged over each edge's carriers at 300 K", "program": "The DFT code and BoltzTraP2 26.3.1", "known_error": "In our tests against HSE06 with spin–orbit coupling, r²SCAN's mean masses were 8% off for the electrons of 12 semiconductors and 13% off for the holes of nine, which were mostly too light."}, "notes": ["A carrier's mass is the harmonic mean over directions.", "The distance to the next band is the least at one k-point, among the states within 0.1 eV of the edge.", "Coordinates of k are in the reciprocal axes of the conventional cell.", "The remaining notes are on the crystal's structure and ground state.", "The gap in r²SCAN is typically 20 to 30% too narrow, by our tests."], "values": {"electron_mass_mₑ": 0.94, "electron_masses_by_direction_mₑ": {"in the ab plane": 1.8, "along c": 0.49}, "electron_density_of_states_mass_mₑ": 2.2, "effective_density_of_conduction_states_at_300_K_per_cm3": 8.2e+19, "conduction_bottom_at": "near k = (0.15, 0.15, 0)", "distance_to_the_next_conduction_band_eV": 0.21, "hole_mass_mₑ": 0.64, "hole_masses_by_direction_mₑ": {"in the ab plane": 0.49, "along c": 1.7}, "hole_density_of_states_mass_mₑ": 0.71, "effective_density_of_valence_states_at_300_K_per_cm3": 1.5e+19, "valence_top_at": "Z", "distance_to_the_next_valence_band_eV": 1.65}, "structure": {"cell": {"a": 6.916, "c": 3.88}, "sites": [["Na", "2a", 0, 0, 0], ["Ca", "4h", 0.1805, 0.6805, 0.5], ["C", "2d", 0, 0.5, 0], ["C", "4g", 0.3643, 0.8643, 0], ["H", "2b", 0, 0, 0.5]], "relaxed_in": "r²SCAN", "starting_structure": "a calculated one, made by putting other elements into a structure from the Materials Project or the Crystallography Open Database and relaxing it with the learned potential PET-OMat"}, "ground_state": {"method": "r²SCAN", "program": "dft", "energy_above_hull_meV_per_atom": 32, "magnetic_order": "none"}, "run_times": {"this_property": ["r²SCAN single point with band energies, 3 runs (14 atoms, 48 k-points): from 5 s (bands at 1 k-point) to 14 s (bands at 42 k-points) on 4 vCPUs (Intel Xeon), summing to 27 s.", "r²SCAN single point with band energies, 4 runs (14 atoms, 48 k-points): from 6 s (bands at 186 k-points) to 10 s (bands at 320 k-points) on 16 vCPUs (Intel Xeon), summing to 29 s.", "BoltzTraP2, band interpolation and Boltzmann transport (14 atoms, 5 bands, 438 irreducible k-points): 10 s on 4 vCPUs (AMD EPYC).", "Together these used 10 vCPU-minutes."]}}